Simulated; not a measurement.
{"kind": "a ferroelectric domain wall in a random alloy", "material": "Al₀.₈₇₀B₀.₁₃₀N", "phase": "wurtzite (P6₃mc), whose non-polar parent has flat hexagonal layers. That phase is assumed, and needn't be the stable one, nor switch in practice", "condition": "on its own relaxed lattice", "wall": "180° wall on (21-30), an IDB* with a kink every 2½ cells, whose step moves those kinks", "method": "Plane-wave PAW DFT at 0 K, with no applied field and no zero-point energy, in the DFT code, whose builds are named with the runs below. The main method is r²SCAN+rVV10, on whose forces the structures were relaxed. The periodic cell has 216 sites and two walls, and is 27 Å long. It holds one random arrangement (number 1), with the guests spread evenly over the planes, and its lattice is the single domain's, relaxed in the host's shape. The wall's energy is the mean of four walls, from two cells in which the domains have changed places, so that the alloy's local preference for either domain cancels. One wall was then put at four places, 1.0 Å apart, which climbing elastic bands join. The learned potential PET-MAD proposed starts and steps. It relaxed 6 shaken copies of each single domain, 11 of each place of the wall and several starting paths for each band, and DFT tried the lowest. A copy of a single domain in which a row had reversed wasn't counted, though in a rich alloy one can be lower. The values in r²SCAN, PBEsol, LDA and HSE06 are single points on the main method's structures, stretched as each one's lattice of the pure host is, which tend to agree better than separate relaxations would. In a rich alloy the pure host's stretch leaves the other methods under stress. The DFT code's energies are on a shifted 2×2×1 k-mesh, at a cutoff of 540 eV (510 in HSE06). Its search for lower electronic states was on for each of those points, which were closed shells, without spin. Each step reverses only two columns, so its barrier goes by the few cations in those, and no mean is given.", "numerical_checks": "One arrangement in a small cell is only a sample. Along one series of AlScN the wall's energy strayed from a smooth trend by up to about 20%. Barriers hold only for the cell that is named, since in AlN eight lone defects' effects on one changed by 100% of their mean size, on average, in a cell of twice the area.", "series": ["The 180° wall on (21-30), an IDB* with a kink every 2½ cells, whose step moves those kinks, in AlN alloyed with B, in arrangement 1, changing the share of its Al that is replaced", "The 180° wall on (21-30), an IDB* with a kink every 2½ cells, whose step moves those kinks, in AlN with about 12% of its Al replaced, in arrangement 1, changing the guests"], "lab_check": "No measured barrier or binding energy was found, nor any directly measured wall energy, so those are unchecked. The main method met five of six marks on walls' structure and gap, which were set beforehand. At GaN's (10-10) wall one domain's Ga layers lie 7.5 pm along c from the other's N layers, against a measured 8 ± 1 (7% less), and the wall expands by 4.7 pm, against 0 ± 4, which is the miss (1.7% of the planes' spacing; Labat et al., doi:10.1021/acsnano.5b03857). That plane is lower than (11-20), as is seen. The gap there is unchanged within 0.4%, where luminescence suggests a fall of 0.55% (arXiv:1607.04036). That met its mark only barely, so small changes of a gap shouldn't be trusted. In GaN with 31% Sc, the steps between facing columns are 2% larger for the metals, and 15% smaller for N, than those imaged in a film that its authors modelled at that share (arXiv:2312.08645).", "wall_energy_mJ_per_m2": {"r²SCAN+rVV10": 279, "r²SCAN": 253, "PBEsol": 298, "LDA": 329, "HSE06": 268}, "agreement": "The methods agree on the sign of the wall's energy, and span 23% of the largest value.", "frame": "The wall lies in the xy plane, with the domain A above it and B below, and a step moves it upwards, so that B grows. From the non-polar parent, A's cations are shifted against its anions towards +x, and B's towards −x, and at a 90° wall both towards +z as well. A row is a line of atoms along x.", "steps": [{"band": 1, "cations_in_the_rows_that_reverse": {"Al": 3, "B": 1}, "barrier_upwards_and_downwards_eV": {"r²SCAN+rVV10": [0.997, 0.7], "r²SCAN": [1.064, 0.692], "PBEsol": [0.826, 0.714], "LDA": [0.799, 0.766], "HSE06": [1.028, 0.716]}}, {"band": 2, "cations_in_the_rows_that_reverse": {"Al": 3, "B": 1}, "barrier_upwards_and_downwards_eV": {"r²SCAN+rVV10": [0.633, 0.661], "r²SCAN": [0.652, 0.639], "PBEsol": [0.659, 0.739], "LDA": [0.682, 0.803], "HSE06": [0.713, 0.701]}}, {"band": 3, "cations_in_the_rows_that_reverse": {"Al": 4}, "barrier_upwards_and_downwards_eV": {"r²SCAN+rVV10": [0.727, 0.644], "r²SCAN": [0.718, 0.672], "PBEsol": [0.686, 0.558], "LDA": [0.729, 0.563], "HSE06": [0.707, 0.657]}}], "in_r²SCAN+rVV10": {"lattice_Å": {"a": 3.041, "c": 4.871}, "shift_between_the_domains_as_a_share_of_the_pure_host's": 0.99, "wall's_area_in_the_cell_Å2": 78.4, "pure_host's_wall_energy_mJ_per_m2": 292, "bonds_and_charges": {"about": "An ion's neighbours are the counter-ions within 1.27 times the mean of its three shortest bonds.", "in_a_single_domain": {"Al": {"ions_by_number_of_neighbours": {"4": 94}, "shortest_mean_longest_bond_Å": [1.828, 1.881, 1.977], "least_and_most_Bader_charge": [2.49, 2.51]}, "N": {"least_and_most_Bader_charge": [-2.51, -2.25]}, "B": {"ions_by_number_of_neighbours": {"3": 1, "4": 13}, "shortest_mean_longest_bond_Å": [1.503, 1.656, 1.799], "least_and_most_Bader_charge": [2.16, 2.24]}}, "within_2.9_Å_of_the_walls": {"Al": {"ions_by_number_of_neighbours": {"4": 41}, "shortest_mean_longest_bond_Å": [1.813, 1.876, 1.957], "least_and_most_Bader_charge": [2.49, 2.51]}, "N": {"least_and_most_Bader_charge": [-2.51, -2.3]}, "B": {"ions_by_number_of_neighbours": {"3": 1, "4": 6}, "shortest_mean_longest_bond_Å": [1.453, 1.64, 1.776], "least_and_most_Bader_charge": [2.18, 2.25]}}}}, "gap_on_the_k-mesh,_which_misses_Γ,_in_a_single_domain_and_with_the_walls_eV": {"r²SCAN+rVV10": [4.25, 3.95], "HSE06": [5.0, 4.7]}, "structure_in_r²SCAN+rVV10": {"about": "The atoms within 2.9 Å of the plane where the domains were joined, in Å.", "cell": [[9.742, 0.0, 0.0], [0.0, 8.045, 0.0], [-0.085, 2.799, 27.062]], "atoms": ["Al -0.423 2.301 -2.656", "N 2.605 2.362 -2.627", "Al 4.464 2.241 -2.592", "N 7.422 2.278 -2.645", "Al 2.038 4.164 -2.285", "N 0.172 4.047 -2.333", "Al 6.890 4.052 -2.373", "N 5.004 4.038 -2.395", "Al -0.236 7.479 -1.682", "N 2.814 7.482 -1.079", "B 4.260 7.616 -1.057", "N 7.623 7.477 -1.674", "Al 2.132 1.151 -1.274", "N 0.224 1.169 -1.364", "Al 6.838 1.089 -1.322", "N 4.908 1.037 -1.123", "Al -0.350 4.685 -0.671", "N 2.619 4.865 -0.620", "Al 4.517 4.730 -0.735", "N 7.464 4.677 -0.708", "B 2.128 6.333 -0.257", "N 0.455 6.343 -0.373", "Al 6.925 6.391 -0.350", "N 5.046 6.504 -0.397", "Al 0.268 1.813 0.389", "N 2.115 1.863 0.436", "B 5.211 1.751 0.422", "N 6.834 1.758 0.423", "Al 2.754 3.536 0.720", "N -0.328 3.513 0.769", "Al 7.499 3.474 0.727", "N 4.672 3.312 0.605", "Al 0.389 6.934 1.385", "N 2.283 6.770 1.413", "Al 5.085 6.976 1.416", "N 7.001 6.889 1.469", "Al 2.780 0.598 1.598", "N -0.312 0.594 1.651", "Al 7.558 0.593 1.719", "N 4.662 0.764 1.560", "Al 0.339 4.118 2.416", "N 2.230 4.262 2.371", "Al 5.109 4.044 2.318", "N 6.984 4.076 2.395", "B 2.727 5.766 2.588", "N -0.222 5.871 2.839", "Al 7.625 5.765 2.828", "N 4.364 5.775 2.670"]}, "run_times": ["r²SCAN+rVV10 relaxation of the unit cell, with starts or steps proposed by the learned potential PET-MAD, and its Berry phases (4 atoms): 26 s on 8 vCPUs (AMD EPYC).", "r²SCAN+rVV10 relaxations and elastic bands of a clean wall in the DFT code, with starts or steps proposed by the learned potential PET-MAD (108 atoms): 710 s on 8 vCPUs (AMD EPYC).", "r²SCAN+rVV10 single points, with a search for lower electronic states (108 atoms): 142 s on 8 vCPUs (AMD EPYC).", "r²SCAN+rVV10 relaxations of the alloy's two single domains, in the DFT code, with starts or steps proposed by the learned potential PET-MAD (216 atoms): 287 s on 8 vCPUs (AMD EPYC).", "r²SCAN+rVV10 relaxations of the alloy with the wall at one place, in the DFT code, with starts or steps proposed by the learned potential PET-MAD, 5 runs (216 atoms): 246 to 375 s each on 8 vCPUs (AMD EPYC).", "r²SCAN+rVV10 elastic bands of one step of the wall, in the DFT code, with starts or steps proposed by the learned potential PET-MAD (216 atoms): 2,118 s on 16 vCPUs (Intel Xeon).", "r²SCAN+rVV10 elastic bands of one step of the wall, in the DFT code, with starts or steps proposed by the learned potential PET-MAD, 2 runs (216 atoms): 1,212 to 1,928 s each on 8 vCPUs (AMD EPYC).", "r²SCAN+rVV10 single points, with a search for lower electronic states (216 atoms): 256 s on 16 vCPUs (AMD EPYC).", "r²SCAN relaxation of the unit cell, with starts or steps proposed by the learned potential PET-MAD, and its Berry phases (4 atoms): 22 s on 8 vCPUs (AMD EPYC).", "r²SCAN single points, with a search for lower electronic states (216 atoms): 196 s on 16 vCPUs (AMD EPYC).", "PBEsol relaxation of the unit cell, with starts or steps proposed by the learned potential PET-MAD, and its Berry phases (4 atoms): 20 s on 8 vCPUs (AMD EPYC).", "PBEsol single points, with a search for lower electronic states (216 atoms): 187 s on 16 vCPUs (AMD EPYC).", "LDA relaxation of the unit cell, with starts or steps proposed by the learned potential PET-MAD, and its Berry phases (4 atoms): 17 s on 8 vCPUs (AMD EPYC).", "LDA single points, with a search for lower electronic states (216 atoms): 129 s on 16 vCPUs (AMD EPYC).", "HSE06 relaxation of the unit cell, with starts or steps proposed by the learned potential PET-MAD (4 atoms): 19 s on 8 vCPUs (AMD EPYC).", "HSE06 single points, with a search for lower electronic states (216 atoms): 105 s on one H200."]}